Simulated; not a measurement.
{"formula": "Na6HgTe4", "space_group": "Imm2", "property": "Bader charges", "method": {"name": "r²SCAN+rVV10, with Bader's analysis of the density", "program": "our DFT code", "known_error": "In our tests on over 100 crystals, our DFT code's and VASP's mean charges of an element differed by 0.01 e in the median, and by about 0.3 e at most, in perchlorates, where our DFT code's match a calculation with all the electrons."}, "notes": ["Sites are numbered by element in the order of the structure's list, and are given only where an element's atoms differ by 0.05 e or more.", "A Bader charge is not an oxidation state: in a salt it's usually smaller, and in an alloy it also counts how the atoms share the space.", "Our own script averages the atoms' charges, and gives any maximum of the density on a bond between two like atoms of a non-metal or metalloid to those atoms.", "The values leave out spin–orbit coupling.", "The remaining notes are on the crystal's structure and ground state.", "Without spin–orbit coupling, a narrow gap in r²SCAN+rVV10 of a compound of Sb, Te, Hg or Tl can be too wide as well as too narrow.", "With spin–orbit coupling a gap in r²SCAN+rVV10 is usually too narrow, so it needn't be nearer the real one than the gap without."], "values": {"mean_charges_e": {"Na": 0.83, "Hg": 0.12, "Te": -1.28}, "charges_of_unlike_sites_e": {"Te1": -1.07, "Te2": -0.86, "Te3": -1.59}, "mean_basin_volumes_Å3": {"Na": 10.8, "Hg": 31.3, "Te": 58.0}}, "structure": {"cell": {"a": 4.567, "b": 16.033, "c": 8.964}, "sites": [["Na", "4d", 0, 0.123, 0], ["Na", "4d", 0, 0.3109, 0.2187], ["Na", "4d", 0, 0.3604, 0.8348], ["Hg", "2a", 0, 0, 0.5788], ["Te", "2a", 0, 0, 0.274], ["Te", "2b", 0, 0.5, 0.2743], ["Te", "4d", 0, 0.2455, 0.5321]], "relaxed_in": "r²SCAN+rVV10", "starting_structure": "a calculated one from the Alexandria database"}, "ground_state": {"method": "r²SCAN+rVV10", "program": "our DFT code", "energy_above_hull_meV_per_atom": 29, "magnetic_order": "none"}, "run_times": {"this_property": ["Our DFT code, r²SCAN+rVV10 single point with Bader charges (11 atoms, 135 k-points): 75 s on 4 vCPUs (Intel Xeon)."]}}